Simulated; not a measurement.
{"formula": "NbV2Se4", "space_group": "C2/m", "property": "band gap and magnetic moments under pressure", "method": {"name": "r²SCAN, from cells of slightly less and more volume with the shape and atoms relaxed, at 0 K", "program": "dft", "known_error": "In our tests of r²SCAN on nine mostly stiff crystals without moments, the gap's dE/d ln V was on average 1.0 eV from the measured one and its dE/dP 7 meV per GPa, though a soft crystal's error per GPa can be many times that, and those tests say nothing of a magnet's slopes."}, "notes": ["The remaining notes are on the crystal's structure and ground state.", "r²SCAN can choose the wrong magnetic order, or give one to a crystal that really has none."], "caution": "Some of these results are doubtful; see the notes after them.", "values": {"gap_slope_with_pressure_meV_per_GPa": -15.2, "gap_slope_with_log_volume_eV": 1.08, "least_direct_gap_slope_with_log_volume_eV": 0.84, "log_moment_slope_with_log_volume": 0.72, "hydrostatic_bulk_modulus_GPa": 71.0}, "structure": {"cell": {"a": 13.747, "b": 3.583, "c": 6.404, "beta": 116.27}, "sites": [["Nb", "2a", 0, 0, 0], ["V", "4i", 0.257, 0, 0.292], ["Se", "4i", 0.118, 0, 0.4512], ["Se", "4i", 0.361, 0, 0.0258]], "relaxed_in": "r²SCAN", "starting_structure": "a calculated one from the Alexandria database"}, "ground_state": {"method": "r²SCAN", "program": "dft", "energy_above_hull_meV_per_atom": 104, "band_gap_eV": 0.19, "magnetic_order": "antiferromagnetic"}, "notes_on_the_results": {"notes": ["With 1% less and more volume (steps of 0.01 in ln V), and the shape and atoms relaxed, in the same magnetic order, the pressure changes by +0.72 and −0.70 GPa, which is a bulk modulus of 71.0 GPa. Each 1% of volume changes a by 0.29%, b by 0.43% and c by 0.36%, and the angles too.", "The r²SCAN gap changes by −11 meV when squeezed and by +10 meV when stretched, so dE/d ln V is 1.08 eV and dE/dP is −15.2 meV per GPa.", "The least direct gap changes by −9 meV when squeezed and by +8 meV when stretched, so its dE/d ln V is 0.84 eV and its dE/dP is −11.9 meV per GPa.", "The integral of the spin density's size, which is 0.95 μB per atom, changes by −0.73% when squeezed and by +0.71% when stretched, so d ln m/d ln V is 0.72.", "A slope of under 1 eV in the volume is within the method's error, so even its sign is unsure.", "The remaining notes are on the crystal's structure and ground state.", "In its magnetic order, a distortion strains the crystal by up to 1.2% and shifts atoms by up to 0.04 Å, which is averaged out in the structure that is given.", "Calculated moments can open a gap as narrow as this crystal's in one that is really a metal, as r²SCAN's do in TaSe₂, though a real gap may also be wider."]}, "run_times": {"this_property": ["r²SCAN relaxation in a fixed cell, 9 runs (14 atoms, 150 k-points, spin-polarised): from 21 s (1 step) to 64 s (5 steps) on 16 vCPUs, summing to 5.5 min.", "r²SCAN single point with band energies, 3 runs (14 atoms, 150 k-points, bands at 262 k-points, spin-polarised): 25 to 29 s each on 16 vCPUs (AMD EPYC), summing to 79 s.", "Together these used 1.8 vCPU-hours."]}}